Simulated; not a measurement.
{"formula": "Sc12Co5Sn", "space_group": "Immm", "property": "Bader charges", "method": {"name": "r²SCAN, with Bader's analysis of the density", "program": "our DFT code", "known_error": "In our tests on over 100 crystals, our DFT code's and VASP's mean charges of an element differed by 0.01 e in the median, and by about 0.3 e at most, in perchlorates, where our DFT code's match a calculation with all the electrons."}, "notes": ["Sites are numbered by element in the order of the structure's list, and are given only where an element's atoms differ by 0.05 e or more.", "A Bader charge is not an oxidation state: in a salt it's usually smaller, and in an alloy it also counts how the atoms share the space.", "Our own script averages the atoms' charges, and gives any maximum of the density on a bond between two like atoms of a non-metal or metalloid to those atoms.", "Electrons between the atoms, as in an electride, count as an atom's unless the density has a maximum there.", "The values leave out spin–orbit coupling.", "The remaining notes are on the crystal's structure and ground state.", "r²SCAN can give a metal moments that are too large, or that the real one lacks, and can choose the wrong order."], "caution": "Some of these results are doubtful; see the notes after them.", "values": {"mean_charges_e": {"Sc": null, "Co": -2.2, "Sn": -2.44}, "charges_of_unlike_sites_e": {"Co1": -2.66, "Co2": -2.05, "Co3": -2.13}, "mean_basin_volumes_Å3": {"Sc": 14.0, "Co": 26.0, "Sn": 41.6}, "electrons_outside_the_atoms_per_formula_unit": null}, "structure": {"cell": {"a": 8.745, "b": 8.716, "c": 9.197}, "sites": [["Sc", "8l", 0, 0.3015, 0.3118], ["Sc", "8m", 0.1996, 0, 0.2194], ["Sc", "8n", 0.1849, 0.2804, 0], ["Co", "2a", 0, 0, 0], ["Co", "4e", 0.3712, 0, 0], ["Co", "4j", 0.5, 0, 0.3832], ["Sn", "2c", 0.5, 0.5, 0]], "relaxed_in": "r²SCAN", "starting_structure": "a calculated one from the Alexandria database"}, "ground_state": {"method": "r²SCAN", "program": "our DFT code", "energy_above_hull_meV_per_atom": 0, "magnetic_order": "ferrimagnetic", "kind_of_order_is_decided_in_this_method": false}, "notes_on_the_results": {"notes": ["The density has maxima away from the nuclei, whose 1.30 electrons per formula unit belong to no atom.", "Some are so faint that a small change of the density could remove them. Sc has +1.23 e with them and about +1.12 without, so its charge is not settled.", "The basins leave out 3% of the cell, where the density is under 0.001 electrons per bohr³ or belongs to no atom.", "The remaining notes are on the crystal's structure and ground state.", "The magnetic order is undecided, since the lowest states are too close to rank with confidence."]}, "run_times": {"this_property": ["Our DFT code, r²SCAN single point with Bader charges (18 atoms, 256 k-points, spin-polarised): 1.9 min on 16 vCPUs (AMD EPYC)."]}}